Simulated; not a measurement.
{"fragment": "H", "formula": "H", "face": "D0₂₃-ZrAl₃(110)", "about": "Part of a network of reactions for the thermal atomic layer deposition of ZrAl3 on itself. The slab was cut from the crystal at rev-vdW-DF2's lattice (a = 4.007, c = 17.296 Å), and is 8.6 Å thick, with its lowest 57% of atoms held and Al outermost. In rev-vdW-DF2 it had the lowest surface energy of 26 endings of 5 low-index faces that aren't polar, each in its smallest cell, at chemical potentials midway between those of the film's equilibria with its two neighbouring solids. In rev-vdW-DF2's tests of this slab with Cl, CO and an adatom, a finer k-mesh than the energies' moved an energy of adsorption by up to 0.03 eV (1.9%), a wider cell (where the site was the same) by 0.01 eV (0.7%), and more held layers by 0.05 eV (3.6%), where the percentages are of those energies' mean size. The film is taken to be this form of the crystal, though it may grow in another, or be amorphous.", "method": "Plane-wave PAW DFT. rev-vdW-DF2 made the structures and vibrations, from starts that learned potentials proposed, and r²SCAN+rVV10, optB88-vdW and RPBE are single points on those structures. optB88-vdW is close kin to rev-vdW-DF2, so their agreement shows little, and RPBE has no dispersion, so it binds large fragments too weakly. A star marks what is adsorbed. Each fragment is alone in its cell on a clean face, where a film that grows is crowded and rough. Energies are electronic, with no zero-point energy unless they say so. The slab is Al66Zr18, with its lowest 48 atoms held, in a cell of 1.47 nm² by 22.5 Å, with a dipole correction. Its k-mesh is 2×2 shifted for structures and 3×3 shifted for energies, which are extrapolated from a Gaussian smearing of 0.2 eV. Each energy had a search for lower electronic states. rev-vdW-DF2's also tested for a magnet, and the other methods have spin only where it found one. Free molecules and solids were relaxed in rev-vdW-DF2 too, in cells and meshes of their own, and each method has one cutoff for them and the slab. Atoms count as bonded within 1.22 times the sum of their covalent radii plus 0.1 Å, and hollows of different stacking aren't told apart. Wavenumbers are with the slab held still, so by the reduced mass the stretch of a bond to one of its atoms is too low, by up to about half where that atom is much the lighter.", "search": "The learned potential PET-MAD relaxed 32 starts, which were made by docking it at random sites. Another learned potential relaxed 48 more starts. DFT relaxed 5 of the proposed structures.", "known_errors": ["Against 9 binding energies of H, O and small molecules on Ru, Rh and Ir, derived from measurements, the mean absolute error was 0.33 eV (29% of the mean size) in rev-vdW-DF2, 0.49 (43%) in r²SCAN+rVV10, 0.33 (29%) in optB88-vdW and 0.29 (25%) in RPBE. In rev-vdW-DF2, all of them were too strong. RPBE's error is mostly that of NH₃ and two alkanes, which it binds too weakly or not at all. In rev-vdW-DF2, 7 differences between them of over 0.2 eV (0.61 on average) were 25% off, and 100% had the right sign. So rev-vdW-DF2 missed our pass mark (0.2 eV and 25%, with differences under 50% off and 85% right in sign). Trends between faces are barely tested. No measured case had a halogen, a precursor or a large ligand, or was on Mo or a compound.", "A random 75 early fragments were searched again, about three times as hard and from another seed. In rev-vdW-DF2 that found a state over 0.1 eV lower (3% of a mean formation energy) in 6 of them, by at most 0.8 eV. The larger ones among them had had about 50 to 65 starts on PET-MAD, where later ones have 112."], "formation_energy_eV": {"reaction": "0.5 H2(g) → H*", "rev-vdW-DF2": -0.28, "r²SCAN+rVV10": -0.32, "optB88-vdW": -0.28, "RPBE": -0.18, "range": "0.14 eV, 53% of their mean size (0.04 eV without RPBE)", "signs": "agree"}, "in_rev-vdW-DF2": {"bonded": "H to 2 Al", "bonds_to_the_slab_Å": {"H1–Al(s)": [1.8, 1.8]}, "bader_charge_e": -0.83, "work_function_eV": {"clean": 4.21, "with_it": 4.2}, "largest_move_of_a_slab_atom_Å": 0.12, "wavenumbers_cm-1": "494 983 1036", "poses_and_their_eV_above_it_on_the_structures_mesh": [["H to 2 Al", 0.0], ["H to 2 Al and 1 Zr", 0.06], ["H to 2 Al and 1 Zr", 0.21]], "structure_Å": "H1 0.00 0.00 1.08; Al(s) -1.02 -1.04 0.01; Al(s) 1.02 1.04 0.01"}, "run_times": ["a search for a fragment's poses with the learned potential PET-MAD (85 atoms): 53 s on 16 vCPUs (AMD EPYC).", "relaxations with a learned potential, and not DFT (85 atoms): 7 s on one shared H100.", "rev-vdW-DF2 relaxation of a slab, 6 runs (84 to 85 atoms): 34 to 103 s each on 16 vCPUs (AMD EPYC, Intel Xeon).", "rev-vdW-DF2 single point on a slab, with a search for lower electronic states, 4 runs (84 to 85 atoms): 20 to 526 s each on 16 vCPUs (AMD EPYC, Intel Xeon).", "r²SCAN+rVV10 single point on a slab, with a search for lower electronic states, 2 runs (84 to 85 atoms): 72 to 74 s each on 16 vCPUs (AMD EPYC).", "optB88-vdW single point on a slab, with a search for lower electronic states, 2 runs (84 to 85 atoms): 32 to 95 s each on 16 vCPUs (AMD EPYC, Intel Xeon).", "RPBE single point on a slab, with a search for lower electronic states, 2 runs (84 to 85 atoms): 25 to 35 s each on 16 vCPUs (AMD EPYC).", "rev-vdW-DF2 force constants of an adsorbate by finite differences in the DFT code (85 atoms): 82 s on 16 vCPUs (AMD EPYC)."]}